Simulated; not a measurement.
{"formula": "ErSi", "space_group": "Pnma", "property": "plasma frequency and Fermi velocity", "method": {"name": "r²SCAN", "program": "Our DFT code and BoltzTraP2 26.3.1", "known_error": "In our tests on 28 metals, its plasma frequencies missed the measured ones by 13% in the median and were mostly too high, most of all in the magnets Fe and FeSn, at 1.7 and 2.6 times the measured."}, "notes": ["BoltzTraP2 interpolated the bands from 212 irreducible k-points. The sums over the Fermi surface are at 300 K, without spin–orbit coupling. The plasma frequency is Drude's, unscreened. All electrons are taken to have one mean free path λ, which isn't calculated. Correlations that make electrons heavier are left out.", "The remaining notes are on the crystal's structure and ground state.", "Er is calculated as trivalent, with its 4f electrons held in the core, so their moment and levels are left out. Its PAW file is pslibrary's, regenerated with an added f projector that was set by agreement with VASP."], "values": {"plasma_frequency_eV": 3.8, "rms_fermi_velocity_1e5_m_per_s": 5.24, "resistivity_times_mean_free_path_1e-16_ohm_m2": 18.3, "lowest_plasma_frequency_eV": 2.47, "highest_plasma_frequency_eV": 5.41, "resistivity_times_mean_free_path_along_best_axis_1e-16_ohm_m2": 9.18, "resistivity_times_mean_free_path_along_worst_axis_1e-16_ohm_m2": 41.0}, "structure": {"cell": {"a": 7.8, "b": 3.796, "c": 5.622}, "sites": [["Er", "4c", 0.1791, 0.25, 0.115], ["Si", "4c", 0.0384, 0.25, 0.6301]], "relaxed_in": "r²SCAN", "starting_structure": "a calculated one from the Materials Project"}, "ground_state": {"method": "r²SCAN", "program": "our DFT code", "energy_above_hull_meV_per_atom": 0, "magnetic_order_without_4f_moments": "none"}, "notes_on_the_results": {"notes": ["The plasma frequency is 5.41 eV along b, 2.81 along c and 2.47 along a, with a root mean square of 3.80. On their own k-mesh, these sums have 0.42 states per eV and atom at the Fermi level.", "The resistivity times λ is 9.18 × 10⁻¹⁶ Ω m² along b, 32.6 along c and 41.0 along a, with a harmonic mean of 18.3."]}, "run_times": {"this_property": ["Our DFT code, r²SCAN single point with band energies (8 atoms, 280 k-points, bands at 84 k-points): 23 s on 4 vCPUs (AMD EPYC).", "Our DFT code, r²SCAN single point with band energies, 2 runs (8 atoms, 280 k-points): 7 s (bands at 212 k-points) and 11 s (bands at 320 k-points) on 16 vCPUs (AMD EPYC).", "BoltzTraP2, band interpolation and Boltzmann transport, 2 runs (8 atoms, 5 bands): 3 s (84 irreducible k-points) and 3 s (212 irreducible k-points) on 4 vCPUs (Intel Xeon).", "Together these used 6.7 vCPU-minutes."]}}